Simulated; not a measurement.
{"formula": "Ta2.25V0.75B2", "space_group": "P4/mbm", "property": "random alloy", "of": {"alloy": "(Ta1-xVx)3B2", "x": 0.25}, "method": {"name": "r²SCAN on a special quasirandom cell of 60 atoms, at 0 K and without the entropy of mixing", "program": "The DFT code, and icet 4.0 for the arrangement", "known_error": "We have no test on such alloys, and in our tests on eight alloys of two metals, the mixing energy missed the measured or fitted one by 17 meV per atom on average, and by 48 in Cu–Au."}, "notes": ["Neither end member was found to have moments, and the cell was calculated without spin.", "V is spread evenly over 2 kinds of site, though real atoms may prefer one.", "The formation energy is relative to bcc Ta, bcc V and α-rhombohedral B.", "Our list of phases has no other structure of this formula, so none was compared."], "structure": {"cell": {"a": 6.078, "c": 3.233}, "sites": [[{"Ta": 0.75, "V": 0.25}, "2a", 0, 0, 0], [{"Ta": 0.75, "V": 0.25}, "4h", 0.1773, 0.6773, 0.5], ["B", "4g", 0.3916, 0.8916, 0]], "relaxed_in": "r²SCAN", "starting_structure": "one between the relaxed Ta3B2 and V3B2, both begun in the structure of Ta3B2, which is a calculated one from the Materials Project"}, "values": {"mixing_energy_meV_per_atom": 43.9, "interaction_parameter_eV_per_shared_site": 0.391, "formation_energy_eV_per_atom": -0.711, "density_g_per_cm3": 12.98, "volume_Å3_per_atom": 11.94, "volume_above_vegards_law_percent": 1.0}, "ground_state": {"method": "r²SCAN", "program": "dft", "energy_above_hull_meV_per_atom": 90}, "notes_on_the_results": {"notes": ["Among measured and predicted phases the hull is of Ta2VB2 (P4/mbm) and Ta3B2 (P4/mbm), and lies 46 meV per atom below the end members in this structure, from which the mixing energy is taken.", "The mixing energy takes the end members on the cell's own k-points, and would be 44.1 meV per atom with them on their usual meshes. In our tests on small cells of metals, the k-points left errors of up to 4 meV per atom in the mixing energy.", "The structure is the supercell's average, in Ta3B2's symmetry, and the atoms lie up to 0.09 Å from its sites. A learned potential took the relaxation's first steps, and DFT finished it."]}, "run_times": {"this_property": ["r²SCAN single point, 15 runs: from 6 s (10 atoms, 72 k-points, spin-polarised) to 25 s (10 atoms, 288 k-points, spin-polarised, light settings) on 4 vCPUs (AMD EPYC), summing to 3.1 min.", "r²SCAN single point, 3 runs: from 19 s (10 atoms, 840 k-points) to 3.5 min (60 atoms, 140 k-points) on 16 vCPUs (AMD EPYC), summing to 4.2 min.", "r²SCAN relaxation, 2 runs (10 atoms): 9 s (300 k-points, 5 steps) and 13 s (400 k-points, 6 steps) on 4 vCPUs (AMD EPYC).", "r²SCAN relaxation, 2 runs: 8 s (10 atoms, 640 k-points, 6 steps) and 2.8 min (60 atoms, 60 k-points, 5 steps) on 16 vCPUs (AMD EPYC).", "r²SCAN single point with band energies, 2 runs (10 atoms): 6 s (350 k-points, bands at 183 k-points) and 7 s (448 k-points, bands at 213 k-points) on 16 vCPUs (AMD EPYC).", "r²SCAN single point with density of states (10 atoms, 225 k-points, 1,800-point k-mesh for the density of states): 8 s on 4 vCPUs (AMD EPYC).", "r²SCAN+SOC single point with density of states (10 atoms, 225 k-points, 1,800-point k-mesh for the density of states): 15 s on 16 vCPUs (AMD EPYC).", "The learned potential PET-OMat, first guess at the structure, which DFT may not use (10 atoms): 8 s on 4 vCPUs (Intel Xeon).", "The learned potential PET-MAD, relaxations of the shaken end members, with the choice of their supercell (60 atoms): 20 s on 4 vCPUs (Intel Xeon).", "icet and the learned potential PET-MAD, search for a special quasirandom structure, and its relaxation to start DFT from (60 atoms): 37 s on 4 vCPUs (Intel Xeon).", "Together these used 2.3 vCPU-hours.", "Of these, the runs added for a random alloy's supercell (methods run: r²SCAN, a learned potential) used 2.3 vCPU-hours.", "A calculation may also rest on runs that weren't added for it.", "Its runs, timed or not, include those on its pure end members."]}}